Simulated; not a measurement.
{"material": "amorphous SiO₂/largely crystalline HfO₂ with an oxide layer of 50% Ac and 50% Zr", "family": "dipole layers between amorphous silica and largely crystalline hafnia", "design": {"dopant": "Zr", "codopant": "Ac", "share": 50}, "added_cations_1e14_per_cm2": {"Ac": 3.63, "Zr": 3.63}, "method": "Learned potentials made this structure. NEP89 quenched the two films, and PET-MAD relaxed them, and then, with every mass set to 25 u, melted the middle of the stack at 5000 K, held it at 3200 K for 4.5 ps, cooled it to 1400 K in 9 ps and then to 100 K, and relaxed it. r²SCAN at 500 eV (PAW, Γ point, dipole correction) then relaxed it for up to 12 steps, towards 0.12 eV/Å. Atoms tagged 0 stayed where the potentials put them, and those tagged 2 moved as one body. The undoped stacks' and crystalline oxides' values were calculated beforehand in the DFT code, with the same PAW files. A threshold shift is the vacuum step of a blank, which is the same stack with a layer of HfO₂, less this stack's.", "check_against_measurements": "This method missed its check: for six elements, differences between mean shifts were 0.32 V off, where 0.25 was allowed and predicting no change gives 0.44. That supports a large change's direction, and not its size. The other quantities are unchecked. No measured shift was compared for Ac. No measured shift was compared for Zr.", "limits": "There is no silicon channel, gate metal or fixed charge, and the layer was put at the interface by hand. The potentials have no explicit long-range electrostatics. PET-MAD's energies favour large dipoles more than r²SCAN's do, so it probably exaggerates differences between layers. The slab's free faces can set its gap. The melt's height is fixed by an assumed volume for each oxide, which the added thickness mostly repeats.", "note": "This is one small glass. Its step scatters from glass to glass by 0.6 to 1.2 V, depending on the layer, so only the mean of many is a prediction. A state's shares are as the DFT code divides it among the atoms, and another division would give other shares.", "zero_of_the_shifts": "The blank only adds HfO₂ to HfO₂, which should shift nothing, yet its vacuum step lies 0.26 ± 0.05 V from that of the stack with no layer, for an unknown cause. So the zero of these shifts is unsure by about that much, and those from the blank were mostly more negative than the measured ones.", "threshold_shift_of_all_cells_V": {"mean": -0.488, "standard_error": 0.071, "cells": 126, "mean_from_the_stack_with_no_layer": -0.225}, "r2SCAN": {"vacuum_step_hafnia_less_silica_eV": -0.721, "slab_gap_eV": 3.996, "highest_filled_state_shares": {"O": 0.94, "Si": 0.0, "Hf": 0.05, "Ac": 0.01, "Zr": 0.0}, "lowest_empty_state_shares": {"O": 0.42, "Si": 0.0, "Hf": 0.35, "Ac": 0.01, "Zr": 0.22}, "threshold_shift_V": -0.569, "largest_force_left_eV_per_angstrom": 0.101, "dopants": {"Ac": {"effective_coordination_number": 6.26, "oxygen_bond_angstrom": 2.583, "share_of_its_oxygens_on_Si": 0.27, "share_of_its_oxygens_on_Hf": 0.64}, "Zr": {"effective_coordination_number": 5.01, "oxygen_bond_angstrom": 2.077, "share_of_its_oxygens_on_Si": 0.35, "share_of_its_oxygens_on_Hf": 0.55}}, "Si_O_Si_bridges": 43, "oxygens_on_one_Si": 10, "O_O_bonds": 0}, "structure_from_the_learned_potentials": {"cell_angstrom": [10.5, 10.5, 30.0], "elements": "O Si O Si O O O Si Si Si Si O O O O O O O Si O O O O O O O O Si Si O O O Si Si Si Si O O O O O Si O Si Si O O Si O O O Si Si Si O O Si O O O O O O O O O O Si Si O O Si O O O Hf Hf O O O O Hf Hf O O Hf O O O Hf Hf O Hf O O O O O O Hf Hf Hf O Hf Hf O O O O O O O O O Hf Hf Hf O O O O Hf Hf O O O Hf O O Hf O Hf Hf O Hf O O O O Hf O O O O O O O Ac O Zr O Ac Zr O Zr O O O O Ac Zr O O Ac O O", "tags": "0001110010001000011100110010001011000011000011100001111111001111101111101221112211222212211111211122221112111111111222212222221111212121221222221111111111111111111111", "positions_angstrom": [[5.39, 8.342, 6.047], [2.246, 3.444, 6.13], [2.34, 6.485, 8.114], [2.414, 8.964, 11.744], [9.028, 5.181, 10.893], [6.194, 8.023, 13.292], [1.194, 2.421, 5.413], [0.856, 8.887, 6.629], [7.861, 4.26, 10.261], [4.861, 2.137, 6.745], [2.404, 6.354, 6.485], [0.125, 1.775, 7.738], [9.727, 9.208, 10.497], [1.341, 10.381, 6.191], [5.27, 7.155, 8.362], [6.27, 3.005, 6.757], [5.158, 4.375, 8.605], [4.009, 3.76, 10.737], [1.507, 1.322, 11.463], [7.374, 5.419, 14.232], [3.773, 2.955, 5.838], [7.704, 4.504, 8.641], [0.461, 9.698, 16.045], [4.678, 6.096, 12.097], [3.962, 6.274, 6.117], [1.108, 8.76, 8.226], [2.436, 8.206, 10.312], [6.443, 4.4, 7.61], [5.823, 9.786, 6.66], [7.312, 9.922, 6.071], [7.53, 0.086, 10.516], [1.628, 7.661, 5.89], [5.03, 4.541, 11.803], [7.16, 1.566, 11.021], [0.986, 2.712, 8.718], [5.941, 8.342, 9.218], [6.418, 5.698, 6.618], [5.719, 9.681, 8.289], [2.661, 0.145, 11.677], [0.943, 8.824, 12.409], [4.353, 1.982, 8.296], [0.433, 1.247, 6.234], [5.031, 0.62, 6.187], [8.786, 10.09, 6.624], [10.091, 9.66, 12.025], [5.346, 8.337, 10.724], [3.612, 8.391, 12.66], [1.553, 7.498, 9.128], [9.752, 8.802, 6.361], [9.444, 0.815, 5.772], [1.853, 4.984, 5.795], [1.282, 3.974, 13.088], [0.087, 5.122, 10.449], [5.046, 7.689, 12.203], [0.07, 0.742, 11.887], [10.418, 3.758, 13.865], [1.385, 0.533, 15.941], [5.812, 2.064, 10.28], [0.121, 3.906, 9.365], [8.699, 10.322, 8.239], [7.559, 8.214, 9.365], [6.523, 4.578, 11.131], [4.921, 3.688, 13.188], [0.436, 6.565, 9.822], [1.609, 1.862, 9.957], [2.088, 3.343, 7.729], [1.072, 4.792, 11.693], [8.418, 9.57, 9.628], [4.771, 3.031, 9.473], [8.259, 2.707, 10.61], [5.286, 0.647, 17.043], [5.295, 6.881, 6.76], [3.212, 5.509, 19.632], [7.778, 0.573, 24.583], [7.45, 9.323, 22.77], [4.922, 5.919, 20.48], [0.282, 7.968, 17.056], [8.872, 7.455, 20.382], [10.218, 0.578, 24.532], [4.921, 9.329, 22.574], [0.731, 2.254, 18.837], [2.098, 0.792, 19.226], [1.087, 4.073, 23.058], [2.527, 4.072, 24.585], [4.968, 7.577, 24.532], [8.923, 5.823, 24.158], [8.697, 3.56, 16.748], [7.778, 4.073, 24.587], [2.2, 2.323, 22.771], [10.031, 2.396, 20.364], [7.471, 7.521, 18.916], [6.25, 2.604, 18.676], [6.8, 6.91, 15.251], [6.252, 0.633, 20.918], [2.528, 0.572, 24.585], [5.869, 3.936, 16.447], [4.86, 6.576, 15.468], [0.852, 0.644, 20.931], [7.45, 2.324, 22.771], [3.672, 5.822, 24.16], [3.673, 9.321, 24.158], [6.337, 4.074, 23.06], [2.326, 7.744, 17.352], [10.065, 5.718, 20.442], [10.047, 9.361, 20.293], [2.2, 9.323, 22.77], [3.207, 4.172, 16.742], [6.339, 5.796, 19.084], [7.597, 6.432, 17.106], [3.754, 0.329, 20.324], [7.046, 1.455, 12.625], [8.88, 4.122, 19.658], [6.224, 7.598, 20.935], [3.588, 2.418, 19.039], [5.077, 2.203, 20.412], [1.086, 0.573, 23.059], [8.924, 2.323, 24.16], [10.218, 4.078, 24.529], [10.172, 2.33, 22.574], [0.668, 4.078, 20.973], [7.778, 7.573, 24.584], [1.088, 7.573, 23.057], [8.923, 9.323, 24.159], [2.527, 7.571, 24.583], [10.172, 9.332, 22.573], [10.171, 5.832, 22.573], [5.179, 9.392, 20.47], [7.811, 0.976, 15.182], [9.034, 0.574, 19.839], [2.211, 7.186, 19.302], [2.2, 5.821, 22.77], [4.572, 2.504, 17.265], [6.337, 7.573, 23.059], [2.473, 0.27, 14.685], [6.337, 0.572, 23.058], [6.284, 9.107, 18.728], [7.45, 5.822, 22.772], [10.219, 7.578, 24.529], [0.929, 7.446, 20.926], [3.673, 2.322, 24.16], [4.922, 2.329, 22.576], [4.968, 4.077, 24.531], [4.968, 0.574, 24.531], [4.921, 5.832, 22.575], [10.482, 6.468, 15.956], [9.094, 8.714, 18.193], [5.687, 4.052, 20.965], [8.133, 3.248, 14.247], [0.624, 1.91, 15.88], [3.804, 1.43, 13.65], [1.975, 2.467, 12.565], [4.173, 9.256, 16.107], [7.324, 4.302, 17.915], [2.384, 4.609, 14.084], [7.147, 10.129, 13.918], [2.488, 0.491, 17.221], [0.406, 6.224, 18.67], [1.129, 9.355, 19.079], [8.883, 9.521, 13.041], [0.692, 4.224, 16.644], [4.177, 4.655, 15.109], [3.874, 7.948, 20.054], [4.115, 2.409, 15.233], [7.719, 0.372, 17.49], [5.078, 0.019, 13.968], [6.889, 8.981, 15.662]]}, "structure_after_r2SCAN": {"cell_angstrom": [10.5, 10.5, 30.0], "elements": "O Si O Si O O O Si Si Si Si O O O O O O O Si O O O O O O O O Si Si O O O Si Si Si Si O O O O O Si O Si Si O O Si O O O Si Si Si O O Si O O O O O O O O O O Si Si O O Si O O O Hf Hf O O O O Hf Hf O O Hf O O O Hf Hf O Hf O O O O O O Hf Hf Hf O Hf Hf O O O O O O O O O Hf Hf Hf O O O O Hf Hf O O O Hf O O Hf O Hf Hf O Hf O O O O Hf O O O O O O O Ac O Zr O Ac Zr O Zr O O O O Ac Zr O O Ac O O", "tags": "0001110010001000011100110010001011000011000011100001111111001111101111101221112211222212211111211122221112111111111222212222221111212121221222221111111111111111111111", "positions_angstrom": [[5.39, 8.342, 6.047], [2.246, 3.444, 6.13], [2.34, 6.485, 8.114], [2.378, 8.972, 11.744], [9.02, 5.188, 10.878], [6.181, 7.971, 13.187], [1.194, 2.421, 5.413], [0.856, 8.887, 6.629], [7.846, 4.273, 10.254], [4.861, 2.137, 6.745], [2.404, 6.354, 6.485], [0.125, 1.775, 7.738], [9.711, 9.218, 10.493], [1.341, 10.381, 6.191], [5.27, 7.155, 8.362], [6.27, 3.005, 6.757], [5.158, 4.375, 8.605], [3.934, 3.803, 10.641], [1.461, 1.324, 11.444], [6.656, 5.221, 14.176], [3.773, 2.955, 5.838], [7.704, 4.504, 8.641], [0.306, 9.857, 15.765], [4.602, 6.074, 12.051], [3.962, 6.274, 6.117], [1.108, 8.76, 8.226], [2.416, 8.181, 10.323], [6.443, 4.4, 7.61], [5.823, 9.786, 6.66], [7.312, 9.922, 6.071], [7.484, 0.1, 10.471], [1.628, 7.661, 5.89], [4.977, 4.53, 11.721], [7.14, 1.582, 10.993], [0.986, 2.712, 8.718], [5.941, 8.342, 9.218], [6.418, 5.698, 6.618], [5.719, 9.681, 8.289], [2.617, 0.139, 11.604], [0.914, 8.82, 12.411], [4.353, 1.982, 8.296], [0.433, 1.247, 6.234], [5.031, 0.62, 6.187], [8.786, 10.09, 6.624], [10.059, 9.655, 12.034], [5.293, 8.331, 10.691], [3.577, 8.376, 12.65], [1.553, 7.498, 9.128], [9.752, 8.802, 6.361], [9.444, 0.815, 5.772], [1.853, 4.984, 5.795], [1.313, 4.077, 12.998], [0.076, 5.154, 10.41], [4.992, 7.663, 12.154], [0.033, 0.739, 11.881], [10.404, 3.989, 13.728], [1.294, 0.654, 15.646], [5.754, 2.076, 10.312], [0.121, 3.906, 9.365], [8.699, 10.322, 8.239], [7.553, 8.213, 9.368], [6.486, 4.603, 11.079], [4.823, 3.562, 13.008], [0.372, 6.589, 9.737], [1.592, 1.833, 9.927], [2.088, 3.343, 7.729], [1.135, 4.889, 11.59], [8.405, 9.576, 9.63], [4.748, 3.035, 9.459], [8.23, 2.713, 10.55], [5.088, 0.638, 16.865], [5.295, 6.881, 6.76], [3.02, 5.486, 19.332], [7.584, 0.536, 24.315], [7.256, 9.286, 22.502], [4.713, 5.883, 20.207], [0.109, 8.152, 16.793], [8.695, 7.386, 20.151], [10.025, 0.541, 24.264], [4.727, 9.292, 22.305], [0.545, 2.238, 18.582], [1.921, 0.802, 18.948], [0.894, 4.036, 22.79], [2.333, 4.035, 24.317], [4.774, 7.54, 24.264], [8.73, 5.786, 23.89], [8.686, 3.703, 16.585], [7.584, 4.036, 24.319], [2.007, 2.286, 22.502], [9.865, 2.365, 20.112], [7.282, 7.482, 18.713], [6.12, 2.568, 18.504], [6.71, 6.93, 15.104], [6.06, 0.571, 20.664], [2.334, 0.535, 24.316], [5.859, 3.818, 16.278], [4.795, 6.713, 15.456], [0.693, 0.618, 20.669], [7.256, 2.287, 22.503], [3.478, 5.785, 23.891], [3.479, 9.284, 23.89], [6.144, 4.037, 22.792], [2.137, 7.775, 17.08], [9.915, 5.684, 20.17], [9.873, 9.325, 20.029], [2.006, 9.286, 22.502], [3.289, 4.279, 16.54], [6.117, 5.771, 18.803], [7.511, 6.402, 16.927], [3.576, 0.273, 20.013], [7.072, 1.491, 12.583], [8.685, 4.102, 19.466], [6.052, 7.551, 20.668], [3.405, 2.424, 18.838], [4.914, 2.17, 20.162], [0.893, 0.536, 22.791], [8.73, 2.286, 23.892], [10.025, 4.041, 24.261], [9.979, 2.293, 22.306], [0.506, 4.044, 20.718], [7.585, 7.536, 24.316], [0.894, 7.536, 22.788], [8.729, 9.286, 23.891], [2.334, 7.534, 24.314], [9.978, 9.295, 22.305], [9.977, 5.795, 22.305], [4.968, 9.343, 20.208], [7.738, 1.016, 15.113], [8.848, 0.557, 19.664], [2.029, 7.167, 19.013], [2.006, 5.785, 22.502], [4.44, 2.516, 17.08], [6.143, 7.536, 22.79], [2.406, 0.329, 14.437], [6.143, 0.535, 22.79], [6.058, 9.027, 18.482], [7.256, 5.785, 22.504], [10.025, 7.541, 24.261], [0.752, 7.432, 20.654], [3.479, 2.285, 23.892], [4.729, 2.292, 22.308], [4.774, 4.04, 24.263], [4.775, 0.538, 24.262], [4.727, 5.795, 22.307], [10.24, 6.7, 15.665], [8.918, 8.744, 18.027], [5.504, 4.029, 20.715], [8.117, 3.261, 14.22], [0.626, 2.075, 15.54], [3.805, 1.524, 13.464], [1.919, 2.518, 12.481], [4.0, 9.235, 15.84], [7.243, 4.296, 17.746], [2.448, 4.684, 13.959], [7.084, 10.172, 13.865], [2.321, 0.537, 16.972], [0.258, 6.176, 18.403], [0.938, 9.347, 18.795], [8.83, 9.501, 13.013], [0.717, 4.423, 16.327], [4.359, 4.703, 14.936], [3.657, 7.881, 19.895], [4.011, 2.432, 15.079], [7.471, 0.365, 17.419], [5.046, 0.058, 13.759], [6.764, 8.998, 15.539]]}, "run_times": ["melt and quench of 2 cells with the learned potential PET-MAD, 64 runs (166 atoms): 3,029 to 5,940 s each on 4 vCPUs (AMD EPYC, Intel Xeon).", "r²SCAN relaxation, 128 runs (166 atoms): 300 to 3,095 s each on 16 vCPUs (AMD EPYC, Intel Xeon).", "HSE06 single point, 4 runs (166 atoms): 790 to 1,558 s each on 16 vCPUs (AMD EPYC, Intel Xeon)."]}